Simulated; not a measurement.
{"material": "amorphous As₃₆Te₆₄", "family": "selector and phase-change alloys", "design": {"base": "Te", "second": "As", "second_percent": 36, "third": null, "third_percent": 0, "fourth": null, "fourth_percent": 0}, "nominal_atomic_percent": {"As": 36.0, "Te": 64.0}, "method": "A learned potential (a NEP) cooled 6 melts of about 100 atoms (starting temperature 1200 K) at 0.7 K/ps, under 0.3 GPa, and another, PET-MAD, annealed them. r²SCAN+rVV10 then relaxed each glass's atoms and volume at 0 K. The melts were cooled under a load, which was chosen to bring six trial glasses near their measured densities. So fast a quench leaves more disorder than a real glass has, and the composition may really crystallise or unmix. VASP then calculated the cells in r²SCAN+rVV10 at one k-point, without spin. A cell counts as relaxed if no force is over 0.15 eV/Å. A learned potential proposes how the ions follow a strain or a field, and directions in which it slides are pinned. That can leave one cell's modulus a fifth too high. The moduli are Voigt's averages, an upper bound. Neighbours are counted within 0.4 Å of the sum of their covalent radii but not across four-membered rings, and their means are over the atoms. The mean bond length averages each kind of bond's median. The formation energy is from the elements' crystals and molecules, whose runs had their own cutoff and k-meshes, with no correction. The electrons' responses are plain r²SCAN's. The spectrum is of independent electrons on a finer mesh, with the empty bands raised by HSE06's shift. Tauc's line is fitted where α is 100,000 to 400,000 per cm. The index is at 1550 nm, from that spectrum alone. The index leaves out the defects' absorption, below the Tauc gap or under 0.25 eV in r²SCAN. A nearly gapless cell's index can be a fifth from the others'.", "check_against_measurements": {"summary": "Against measurements on chalcogenide films and glasses, this method's mean error, and its root-mean-square error in a change, were: density 3% low and 4% (32 cases, and 1 with no value); Young's modulus 14% low and 20% (32 cases); index 7% high and 11% (18 cases); dielectric constant κ 4% high and 24% (8 cases, and 2 with no value); Tauc gap 22% low and 29% (27 cases). Over amorphous materials of all sorts, they were 1% high and 2% for 50 bond lengths, and 1% high and 13% for 53 coordination numbers. Between like materials the Tauc gap did no better than predicting no change. There were too few cases to judge dielectric constant κ. No formation energy or thermal conductivity was compared.", "properties": {"density": {"bar": "met", "least_change_taken_as_resolved": "10%"}, "Young's modulus": {"bar": "missed, with an error in a change of 20%, against a bar of 13% and 44% for predicting no change", "least_change_taken_as_resolved": "22%"}, "refractive index": {"bar": "missed, with an error in a change of 11%, against a bar of 3.5% and 22% for predicting no change", "least_change_taken_as_resolved": "13%"}, "mean bond length": {"bar": "missed, with an error in a change of 2.7% among films, against a bar of 2% and 22% for predicting no change", "least_change_taken_as_resolved": "4%"}, "mean coordination number": {"bar": "missed, with an error in a change of 13% (15% among films), against a bar of 10% and 69% for predicting no change", "least_change_taken_as_resolved": "17%"}}, "failed": {"Tauc gap, between like materials": "an error in a change of 29%, against a bar of 9% and 24% for predicting no change"}}, "remarks": ["Tauc's line is fitted to the cells' mean r²SCAN spectrum of independent electrons, raised by that much, where α is 100,000 to 400,000 cm⁻¹."], "density_g_per_cm3": {"mean": 5.466, "standard_error": 0.029, "cells": 6}, "youngs_modulus_gpa": {"mean": 18.309, "standard_error": 0.746, "cells": 6}, "refractive_index": {"mean": 4.533, "standard_error": 0.058, "cells": 4}, "tauc_gap_ev": {"mean": 0.665, "standard_error": 0.047, "cells": 4}, "mean_coordination": {"mean": 2.453, "standard_error": 0.01, "cells": 6}, "mean_bond_length_angstrom": {"mean": 2.687, "standard_error": 0.006, "cells": 6}, "formation_energy_ev_per_atom": {"mean": 0.121, "standard_error": 0.002, "cells": 6}, "reuss_lower_bound_on_youngs_modulus_gpa": 15.893, "neighbours": {"As": {"As": {"number": 1.269, "median_distance_angstrom": 2.506}, "Te": {"number": 1.769, "median_distance_angstrom": 2.658}}, "Te": {"As": {"number": 0.995, "median_distance_angstrom": 2.658}, "Te": {"number": 1.13, "median_distance_angstrom": 2.854}}}, "spectrum": {"note": "Near and below the gap it includes the defect states that so fast a quench leaves.", "photon_energy_ev": [0.2, 0.7, 1.2, 1.7, 2.2, 2.7, 3.2, 3.7], "epsilon_2": [0.0, 7.419, 8.149, 14.724, 17.954, 17.93, 15.94, 13.341]}, "notes_on_the_results": {"remarks": ["Cell 1 gave no response to a field. Its gap in r²SCAN is under 0.25 eV, which is too narrow for a finite field.", "Cell 2 gave no response to a field. Its gap in r²SCAN is under 0.25 eV, which is too narrow for a finite field.", "Cell 3 gave no response to a field. Its gap in r²SCAN is under 0.25 eV, which is too narrow for a finite field.", "Cell 4 gave no response to a field. The electrons didn't reach self-consistency.", "HSE06's highest filled and lowest empty levels at Γ, which may be a defect's, lie 0.32, 0.33, 0.30, 0.89 eV apart in the cells. It puts the six levels on each side of the gap 0.28 eV further apart, on average, than r²SCAN does.", "The cells' own indices are 4.662, 4.504, 4.580, 4.426, and those cells' mean density is 5.427 g/cm³.", "These cells' mean spectrum absorbs at the index's wavelength (α is about 50,000 cm⁻¹), so that figure is the real part."]}, "run_times": ["melt and quench on a learned NEP in LAMMPS, and an anneal on PET-MAD-S 1.6, 6 runs (100 atoms): 702 to 1,044 s each on 4 vCPUs (AMD EPYC, Intel Xeon).", "r²SCAN+rVV10 relaxation in VASP, 6 runs (100 atoms): 787 to 3,357 s each on 16 vCPUs (AMD EPYC, Intel Xeon).", "a step, with no result, 4 runs: 72 to 11,800 s each on 16 vCPUs (AMD EPYC, Intel Xeon).", "r²SCAN+rVV10 elastic constants in VASP, 6 runs (100 atoms): 1,060 to 2,165 s each on 16 vCPUs (AMD EPYC).", "HSE06 levels in VASP, 4 runs (100 atoms): 165 to 274 s each on 16 vCPUs (AMD EPYC, Intel Xeon).", "r²SCAN optical spectrum in VASP, 4 runs (100 atoms): 410 to 844 s each on 16 vCPUs (AMD EPYC, Intel Xeon)."]}